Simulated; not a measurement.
{"formula": "Y3Mg3Cu2Au", "space_group": "P-62m", "property": "Mössbauer parameters", "of": {"nucleus": "197Au"}, "method": {"name": "r²SCAN", "program": "dft", "known_error": "Those of linear gold(I) were 11 to 38% too small, and those of square-planar gold(III) up to 1.9 mm/s off, most of all where the measured one is near zero."}, "notes": ["Spin–orbit coupling is left out, which can move the gradients at and beside Au. In our tests it moved some heavy elements' by next to nothing, and Bi's in Bi₂Se₃ by over half.", "The line was fitted to shifts from −1.47 to +2.45 mm/s, so one outside that range may be further off."], "structure": {"cell": {"a": 7.458, "c": 4.083}, "sites": [["Y", "3f", 0.4145, 0, 0], ["Mg", "3g", 0.7524, 0, 0.5], ["Cu", "2d", "1/3", "2/3", 0.5], ["Au", "1a", 0, 0, 0]], "relaxed_in": "r²SCAN", "starting_structure": "a calculated one from the Open Quantum Materials Database"}, "values": {"sites": {"Au": {"isomer_shift_mm_per_s": null, "quadrupole_splitting_mm_per_s": 0.69, "Vzz_1e21_V_per_m2": 6.48, "asymmetry": 0, "Vzz_axis": "along c"}}}, "ground_state": {"method": "r²SCAN", "program": "dft", "energy_above_hull_meV_per_atom": 20, "magnetic_order": "none"}, "notes_on_the_results": {"notes": ["The parameters are for atoms at rest. Velocities are for the γ ray of 77.3 keV. The splitting has the sign of eQVzz, for the ground level's tabulated quadrupole moment Q of +547 mb (Stone, IAEA, INDC(NDS)-0833, 2021).", "At Au the isomer shift comes out as +6.35 mm/s.", "By Löwdin's projections in the DFT code, Au's d orbitals hold 9.73 electrons, and dxy + dx²−y² − (dxz + dyz)/2 − dz² is −0.04, with z along the axis of Vzz. These counts move charge from anions to cations, so they compare only between sites with like neighbours, and to about 0.03 electron. A positive imbalance makes Vzz more positive, but uneven p orbitals, which aren't counted, often outweigh it.", "The isomer shift is against a source in Pt, from the density at the nucleus by a straight line that is fitted to the measured shifts of 12 sites. It misses those by nearly a fifth of their range, so the shift isn't given as a value."]}, "run_times": {"this_property": ["r²SCAN single point with electric field gradients (9 atoms, 2,420 k-points): 1.9 min on 4 vCPUs (Intel Xeon).", "r²SCAN single point with electric field gradients on a coarser k-mesh as a check (9 atoms, 1,296 k-points): 44 s on 4 vCPUs (Intel Xeon).", "r²SCAN single point (9 atoms, 588 k-points): 33 s on 4 vCPUs (AMD EPYC).", "Together these used 13 vCPU-minutes."]}}